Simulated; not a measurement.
{"formula": "BaSr2SnS4", "space_group": "Imma", "property": "electric field gradients and quadrupole couplings", "method": {"name": "r²SCAN+rVV10", "program": "dft", "known_error": "In our tests on 74 crystals, 83 quadrupole couplings of various elements lay typically 10% from the measured ones, and within 25% four times in five, though small ones can be far off."}, "notes": ["The gradients are for atoms at rest. Vzz is the tensor's principal value of largest size. A coupling is the size of eQVzz/h, for the isotope's tabulated quadrupole moment Q (Stone, IAEA, INDC(NDS)-0833, 2021). A site's number counts its element's sites in the structure's order.", "Spin–orbit coupling is left out, which can move the gradients at and beside Sn. In our tests it moved some heavy elements' by next to nothing, and Bi's in Bi₂Se₃ by over half.", "The remaining notes are on the crystal's structure and ground state.", "The gap in r²SCAN+rVV10 is typically 20 to 30% too narrow, by our tests."], "caution": "Some of these results are doubtful; see the notes after them.", "structure": {"cell": {"a": 8.586, "b": 8.603, "c": 12.142}, "sites": [["Ba", "4c", 0.25, 0.25, 0.25], ["Sr", "4a", 0, 0, 0], ["Sr", "4d", 0.25, 0.25, 0.75], ["Sn", "4b", 0, 0, 0.5], ["S", "8h", 0, 0.0102, 0.7491], ["S", "8i", 0.2484, 0.25, 0.505]], "relaxed_in": "r²SCAN+rVV10", "starting_structure": "a calculated one from the Alexandria database"}, "values": {"sites": {"Ba": {"Vzz_1e21_V_per_m2": 1.65, "asymmetry": 0.91, "isotope": "137Ba", "quadrupole_coupling_size_MHz": 9.44, "highest_NQR_line_MHz": 5.33}, "Sr1": {"Vzz_1e21_V_per_m2": -0.83, "asymmetry": 0.96, "isotope": "87Sr", "quadrupole_coupling_size_MHz": 6.09, "highest_NQR_line_MHz": 0.936}, "Sr2": {"Vzz_1e21_V_per_m2": -0.77, "asymmetry": 0.41, "isotope": "87Sr", "quadrupole_coupling_size_MHz": 5.69, "highest_NQR_line_MHz": 0.935}, "Sn": {"Vzz_1e21_V_per_m2": -0.7, "asymmetry": 0.09}, "S1": {"Vzz_1e21_V_per_m2": 5.1, "asymmetry": 0.02, "Vzz_axis": "along c (along its bonds to Sn and Sr)", "isotope": "33S", "quadrupole_coupling_size_MHz": 8.56, "highest_NQR_line_MHz": 4.28}, "S2": {"Vzz_1e21_V_per_m2": -5.1, "asymmetry": 0.07, "Vzz_axis": "along c (along its bonds to Ba and Sr)", "isotope": "33S", "quadrupole_coupling_size_MHz": 8.56, "highest_NQR_line_MHz": 4.28}}}, "ground_state": {"method": "r²SCAN+rVV10", "program": "dft", "energy_above_hull_meV_per_atom": 86, "magnetic_order": "none"}, "notes_on_the_results": {"notes": ["By Löwdin's projections, S1's p orbital along the axis of Vzz holds 1.53 electrons, and the two across it 1.64 each on average; S2's p orbital along the axis of Vzz holds 1.66 electrons, and the two across it 1.56 each on average. These counts move charge from anions to cations, so they compare only between sites with like neighbours, and to about 0.03 electron. In our tests an imbalance of under 0.2 electron followed the gradient poorly.", "Where the asymmetry is near 1, Vzz's sign and axis say little."]}, "run_times": {"this_property": ["r²SCAN+rVV10 single point with electric field gradients (16 atoms, 108 k-points): 11 s on 16 vCPUs (AMD EPYC).", "r²SCAN+rVV10 single point (16 atoms, 108 k-points): 15 s on 16 vCPUs (AMD EPYC).", "Together these used 6.9 vCPU-minutes."]}}